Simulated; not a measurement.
{"formula": "Y2GeSe", "space_group": "R-3m", "property": "band gap", "method": {"name": "HSE06, without phonons or spin–orbit coupling", "program": "dft", "known_error": "In our tests HSE06 closed several narrow gaps, of up to 0.3 eV, and an optical one of 0.75 eV. A zero can also be false where the real crystal has a lower symmetry."}, "notes": ["The calculation keeps the crystal's symmetry, so it could miss a gap that needs orbitals or charges to order, or atoms to pair."], "structure": {"cell": {"a": 4.113, "c": 20.314}, "sites": [["Y", "6c", 0, 0, 0.2547], ["Ge", "3a", 0, 0, 0], ["Se", "3b", 0, 0, 0.5]], "relaxed_in": "r²SCAN+rVV10", "starting_structure": "a calculated one from the Alexandria database"}, "values": {"band_gap_eV": 0.0}, "ground_state": {"method": "r²SCAN+rVV10", "program": "dft", "energy_above_hull_meV_per_atom": 19, "band_gap_eV": 0.0, "magnetic_order": "none"}, "notes_on_the_results": {"notes": ["The remaining notes are on the crystal's structure and ground state.", "The crystal lies 19 meV per atom above another structure of this formula, one built by analogy with a form of Y₂GeS, in space group I4_1/amd."]}, "run_times": {"this_property": ["HSE06 single point with band energies (4 atoms, 196 k-points, bands at 2 k-points): 14 s on 16 vCPUs (AMD EPYC)."]}}